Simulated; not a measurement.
{"formula": "Mg2Pd2Zn", "space_group": "Immm", "property": "orbital make-up of the electronic states", "method": {"name": "r²SCAN, with Löwdin's projections of the states", "program": "our DFT code", "known_error": "In our tests on 61 crystals, our DFT code and VASP agreed within 0.05 eV on a centre and 1 point on a share nine times in ten, but another choice of orbitals often changes a share by 10 to 60% of itself, and typically moves a centre by 0.1 eV, or by 0.3 for an early metal's d and 0.7 for a metal's p."}, "notes": ["Our DFT code projects the states on free atoms' orbitals, made orthogonal by Löwdin's method, and our own script averages over energy, so counts and shares are approximate.", "A shell's centre is the mean energy of the middle 80% of its filled states, over all its element's atoms, and its marks are the means around their 10% and 90% points. Its count includes its share of the bonds, so a formally empty shell has one too.", "In our tests against measurement (in arXiv:1505.05245 and arXiv:2007.11150), r²SCAN put the d states of Zn and Cd 1.6 to 3.2 eV too high.", "Energies are from the Fermi level, and states are counted down to −12 eV, or −17 for Zn 3d. A shell may have gaps between its marks, so its centre is a mean and needn't be a level. Weight in a distant band can pull a mark far out, and the centre too.", "Densities of states are of both spins, and are converged to about 5%, except beside narrow peaks and in dips. Those at the Fermi level are averaged over about 0.1 eV, so beside a steep edge they take in its tail."], "caution": "Some of these results are doubtful; see the notes after them.", "values": {"filled_shells": {"Pd 4d": {"electrons_per_atom": 9.6, "centre_eV": -3.29, "lower_mark_eV": -4.6, "upper_mark_eV": -2.2}, "Zn 3d": {"electrons_per_atom": 10.0, "centre_eV": -7.37, "lower_mark_eV": -7.5, "upper_mark_eV": -6.9}}, "states_at_the_fermi_level_per_eV_per_atom": 0.3, "mean_states_per_eV_per_atom_in_ranges_from_the_fermi_level": {"−1.5 to 0 eV": 0.27, "−0.3 to 0 eV": 0.3, "0 to 0.3 eV": 0.27, "0 to 1.5 eV": 0.32}, "shares_at_the_fermi_level_percent": {"Pd 4d": 14, "the rest": 86}, "states_at_the_fermi_level_per_eV_per_atom_of_its_element": {"Pd 4d": 0.1, "Zn 3d": 0.007}}, "structure": {"cell": {"a": 4.019, "b": 5.627, "c": 7.549}, "sites": [["Mg", "4i", 0, 0, 0.3031], ["Pd", "4g", 0, 0.2629, 0], ["Zn", "2b", 0, 0.5, 0.5]], "relaxed_in": "r²SCAN", "starting_structure": "a calculated one from the Alexandria database"}, "ground_state": {"method": "r²SCAN", "program": "our DFT code", "energy_above_hull_meV_per_atom": 61, "magnetic_order": "none"}, "notes_on_the_results": {"notes": ["Within 1.5 eV of the Fermi level the density of states, per eV and atom and averaged over about 0.1 eV, is highest (0.42) at +0.80 eV. Within 1.5 eV of the Fermi level it is lowest (0.25) at +0.25 eV.", "The rest of the states lies in shells that aren't named, such as most elements' outer s, or in no orbital, as between the atoms. At the Fermi level it is so large that the named shells are a poor description. Most metals' empty p shells aren't projected on, so their neighbours' counts and shares take in part of that weight."]}, "run_times": {"this_property": ["Our DFT code, r²SCAN single point with density of states (5 atoms, 11×11×11 k-mesh, 20×20×20 k-mesh for the density of states): 24 s on 16 vCPUs (AMD EPYC)."]}}